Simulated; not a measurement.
{"formula": "KRaY(BO3)2", "space_group": "R3m", "property": "refractive index and optical absorption", "method": {"name": "r²SCAN by independent particles, moved to HSE06's gap, without excitons, local fields, phonons or spin–orbit coupling", "program": "dft", "known_error": "In our tests on 54 crystals with direct gaps over 1.2 eV, it missed the refractive index measured below the gap by 3% on average, while Abbe numbers were about a quarter too high, and absorption near the edge was often only half the measured."}, "notes": ["The remaining notes are on the crystal's structure and ground state.", "Nearly all the compounds of Ra from which the hull is built are copies of like elements' compounds, so a missing competing phase is likelier than usual.", "The gap in r²SCAN is typically 20 to 30% too narrow, by our tests."], "structure": {"cell": {"a": 5.481, "c": 18.014}, "sites": [["K", "3a", 0, 0, 0], ["Ra", "3a", 0, 0, 0.4347], ["Y", "3a", 0, 0, 0.2273], ["B", "3a", 0, 0, 0.6371], ["B", "3a", 0, 0, 0.8173], ["O", "9b", 0.1455, 0.8545, 0.8169], ["O", "9b", 0.1875, 0.8125, 0.3033]], "relaxed_in": "r²SCAN", "starting_structure": "a guess, made by putting other elements into another crystal's structure, with its cell estimated from like compounds, by learned potentials and a fit to DFT's volumes"}, "values": {"refractive_index_at_long_wavelengths": 1.73, "electronic_permittivity": 2.98, "refractive_index_at_589_nm": 1.75, "refractive_index_at_589_nm_by_polarisation": {"across c": 1.76, "along c": 1.71}, "birefringence_at_long_wavelengths": 0.056, "birefringence_at_589_nm": 0.059, "abbe_number": 59, "onset_of_direct_absorption_at_1_per_μm_eV": 6.78, "onset_above_band_gap_eV": 1.21, "onset_of_direct_absorption_at_10_per_μm_eV": 7.39, "direct_absorption_at_589_nm_per_μm": 0, "efficiency_of_an_ideal_solar_cell_0.5_μm_thick_by_direct_absorption_percent": 0.0}, "ground_state": {"method": "r²SCAN", "program": "dft", "energy_above_hull_meV_per_atom": 0, "magnetic_order": "none"}, "notes_on_the_results": {"notes": ["Every transition is moved up by 1.01 eV, which makes the least direct gap 5.56 eV, as in HSE06. That is also its band gap.", "The transition across r²SCAN's least direct gap, at Γ, is forbidden or nearly so: its Kane energy 2|p|²/m is under 0.01 eV. The first transition at that point whose mean Kane energy is 1 eV or more lies 1.08 eV higher.", "Direct absorption that is under 1 per μm, but can still matter in a thick piece, begins at the least direct gap of 5.56 eV.", "Some polarisation reaches 1 per μm at 6.71 eV, and at 7.12 eV all of them do, a spread of 0.41 eV. By axis, it is first reached at 6.71 eV across c and 7.12 eV along c.", "Up to 13 eV, the mean ε₂, smoothed by 0.1 eV, has peaks of 4.0 at 9.2 eV, 4.2 at 9.9 eV and 3.1 at 11.3 eV.", "The onsets share the error of HSE06's gap. In our tests on crystals other than halides to which it gave 4 to 6 eV, HSE06 missed 14 measured band gaps by 0.4 eV on average, nearly always too narrow, and 28 edges of absorption by as much, either way."]}, "run_times": {"this_property": ["HSE06 single point with band energies (11 atoms, 36 k-points, bands at 2 k-points): 25 s on 16 vCPUs (Intel Xeon).", "r²SCAN single point with independent-particle optics, 2 runs (11 atoms, 100 k-points): 38 s (1 k-point for the optics, 32 empty bands) and 10 min (44 empty bands, k·p interpolation between the k-points) on 4 vCPUs (Intel Xeon).", "Together these used 50 vCPU-minutes."]}}